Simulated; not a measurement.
{"film": "amorphous In–Ga–Zn oxide (In:Ga:Zn = 2:3:1)", "defect": "an oxygen vacancy", "series": "Oxygen vacancies in amorphous In–Ga–Zn oxide (In:Ga:Zn = 2:3:1), from site to site", "method": "Plane-wave PAW DFT in our DFT code, at the one k-point (¼, ¼, ¼) and at the film's own fixed lattice. r²SCAN found the structures, with the middle of a smooth cutoff at 330 eV in the searches and then at 540 eV. HSE06, DD-PBE0 and HISS are single points at those structures, at 510 eV. DD-PBE0 has 1/ε∞ = 0.282 of exact exchange, by the film's calculated ε∞, and HISS is a double range-separated hybrid. An even number of electrons was relaxed without spin, and then tested for a lower magnetic state in r²SCAN, but in the hybrids only at saddles with a narrow gap. \"HSE06, relaxed\" is no single point, but has each structure converged again in HSE06. At each charge DFT relaxed starting structures about the site, and for a full shell that stayed there a learned potential proposed more. The lowest form at the site was taken, which needn't be the lowest in the cell. Where hops were searched, it then settled, step by step, into any lower minimum that it reaches with its electrons kept, either over less than 0.2 eV or, if that minimum is no hop away, by a way no higher than its lowest hop. Values are for the settled form unless they say otherwise. A vacancy lies at that O site of the perfect film which is left over when all O are matched to those by the least movement, so it can move while trapped electrons stay on some of the same metals. An ionised one often settles at another site, and its main level then includes that move. Annealing, which wasn't done, would let an ionised one find lower sites and the glass close up further about it, and so raise its levels. A formation energy has the Fermi level at the conduction edge, counts O from ½O₂ and H from ½H₂ at rest, and has Kumagai and Oba's correction for a charge's images. A level (q/q′) is the Fermi level at which those charges tie. Levels are counted from the same method's conduction edge in the perfect cell, with its atoms at rest, so a negative one is in the gap and a positive one in the band. That edge is at Γ, from a 2×2×2 mesh. Electrons that spread over more than a quarter of the atoms are the band's, and give no value. Atoms' shares and charges, lengths and harmonic wavenumbers are r²SCAN's. A free energy adds the ideal gas and three modes for each atom that comes or goes, and no other change in the film's vibrations or edges. To see whether the glass itself had relaxed, each full shell's form was undone, with any missing O put back in the best of up to 25 holes. A form one hop away wasn't, and may include such a gain. It's the end of one of the lowest few hops, and others may end lower. In, Ga and Zn count as bonded to O within 2.65, 2.35 and 2.5 Å, and to H within 2.45, 2.2 and 2.25. A bond to O is broken or made if it passes that by 0.15 Å on both sides. Coordinates are in Å from the O, the vacant site, the H or the middle of two H.", "film's_making": "The film is modelled by 8 cubic, periodic and stoichiometric cells of 174 atoms, with no surface and no hydrogen of their own. A learned potential cooled each from a melt, at 10 K/ps from 1,900 to 700 K, at no pressure. r²SCAN relaxed the cells to zero pressure, though a cube keeps a shear stress of about 1 GPa, and aged them: it put a vacancy (neutral, and +2) or a proton at each O, or a hydride beside each metal atom, relaxed, undid that and relaxed again, and kept any form that was over 0.04 eV lower with no O–O or metal–metal bond. A wider search can still find lower ones. A sputtered or ALD film isn't made so, and its structure may differ.", "known_errors": "At 34 sites r²SCAN's search was repeated with twice the effort and another seed. Of their 60 forms, 49 kept their energy within 0.05 eV. Seven came out lower, by up to 0.4 eV (about 30% of r²SCAN's gap), and four higher, by up to 0.75. Forms in five compositions were relaxed again in cells eight times as large, in r²SCAN at the lower cutoff and with no new search. Some bare vacancies then gave their electrons to the band, and fell by 0.4 to 1.5 eV (30% of r²SCAN's gap or more), so the small cell can hold forms that a film wouldn't. They were all three neutral ones whose filled level lay within 0.3 eV of the conduction edge, three of 13 from there to 0.7, and seven of nine at +1 within 0.6, but none of 13 deeper forms. With electrons kept at the defect, 39 levels moved by 0.05 eV (root mean square; 4% of that gap), and 81 formation energies by 0.06, but 20 others, in which more than five atoms move over 0.5 Å, by 0.18 (15%). At the same structures, 16 r²SCAN levels differed in VASP by 0.04 eV, and 40 formation energies by 0.07 (root mean squares; 3 and 5% of the gap). From each method's conduction edge, 29 levels lay on average 0.57 eV higher in r²SCAN than in the RPA with G₀W₀'s edge, and 0.40 higher in HSE06 (19 and 14% of G₀W₀'s gap). DD-PBE0's and HISS's differed from the RPA's by 2 and 5% of it (root mean squares), though their gaps are 17% wider. Where the ionised vacancy barely stays at its site, how far it settles depends on the search. ", "lab_check": "We found no measured thermodynamic level or formation energy of this defect in an amorphous film, so those and their trends with composition are unchecked. In crystalline ZnO, each method makes the vacancy deep, with no stable +1 charge, as is observed. Its filled level's depth there was 32% (1.0 eV) less than its absorption peak's energy in HSE06, which misses our bar of 0.8 eV, and 9 to 11% less in DD-PBE0 and HISS. With no bar set, 53 neutral vacancies' filled levels in amorphous InGaZnO₄ were compared with the mean optical depths of states in two sorts of transistor, which were put down to vacancies only by comparison with DFT. On average HSE06's were 17 and 31% too shallow, DD-PBE0's 36 and 13% too deep, and HISS's within 15%. HSE06's gap of amorphous InGaZnO₄ is 21% under measured ones, and DD-PBE0's and HISS's are 8 to 9% over.", "cell": {"atoms": "In24 Ga36 Zn12 O102", "side_Å": 12.98, "film's_density_g/cm³": 5.81}, "site": "cell 2, site 93 (InGa2), an O that was chosen at random, apart from its cell's others", "that_O_in_the_perfect_film": {"its_metals_(and_how_many_O_each_has)": "Ga at 1.85 Å (5 O), Ga at 2.02 Å (5 O), In at 2.09 Å (6 O)", "Bader_charge_e": -1.29, "electron's_potential_energy_over_the_mean_at_O_eV": 0.72, "atoms_within_3.5_Å_xyz": "O 0.00 0.00 0.00; Ga -0.20 -0.24 1.83; Ga -0.71 -1.09 -1.54; In -0.44 1.90 -0.75; O -0.32 0.52 -2.48; O -1.79 0.90 1.95; O 1.20 -1.68 1.93; O -2.41 -1.29 -0.82; O -0.14 -2.78 -1.06; O 1.11 0.85 2.67; O -2.54 1.85 -0.79; O 3.31 -0.01 0.44; O -0.19 3.20 0.97; O 1.70 2.60 -1.28; Ga 2.67 -0.52 2.12"}, "cell's_gap_eV": {"r²SCAN": 1.59, "HSE06": 2.67, "DD-PBE0": 3.68, "HISS": 3.64, "HSE06, relaxed": 2.68}, "calculated_static_permittivity_in_the_correction": 12.9, "charges": [{"charge": "+2", "starting_structures": "26", "film's_change": {"furthest_move": "O by 0.91 Å", "move_over_0.5_Å": "1 O", "bonds_broken": "1 In–O and 1 Zn–O", "bonds_made": "1 In–O"}, "atoms_within_3.5_Å_xyz": "O 0.12 0.34 -1.72; Ga -0.19 -0.29 2.22; In -0.43 2.11 -0.81; Ga -0.82 -1.24 -1.84; O 1.14 -1.46 1.68; O -1.69 0.75 1.83; O -2.28 -1.19 -0.74; O -0.17 -2.81 -1.17; O 1.07 0.91 2.82; O -2.49 1.88 -0.83; O 3.30 0.03 0.37; O -0.17 3.19 0.98; O 1.75 2.66 -1.25; Ga 2.71 -0.45 2.06; Zn -1.58 -3.10 0.21", "formation_energy_eV": {"r²SCAN": 2.38, "HSE06": 2.56, "DD-PBE0": 3.45, "HISS": 3.51, "HSE06, relaxed": 2.63}, "of_which_the_images'_correction_in_r²SCAN_eV": 0.44, "a_lower_form_one_hop_away": {"hop": "the vacancy moves", "barrier_in_r²SCAN_eV": 1.67, "formation_energy_eV": {"r²SCAN": 2.04, "HSE06": 2.14, "DD-PBE0": 2.99, "HISS": 2.93, "HSE06, relaxed": 2.2}}}, {"charge": "+1", "starting_structures": "4, of which 4 gave electrons to the conduction band", "no_form": "r²SCAN found none here, and the hybrids weren't tried."}, {"charge": "0", "starting_structures": "28, of which 7 gave electrons to the conduction band", "trapped_electrons": {"of_the_highest_filled_level": "In with 4 O has 22% (and gains 0.67 e), Ga with 4 O has 14% (and gains 0.42 e)", "closest_of_those_metals": "In–Ga at 2.63 Å, against 3.36 in the perfect film"}, "film's_change": {"furthest_move": "In by 0.84 Å", "move_over_0.5_Å": "1 In", "bonds_broken": "3 In–O", "bonds_made": "1 In–O"}, "atoms_within_3.5_Å_xyz": "In -0.47 1.29 -0.17; Ga -0.15 -0.20 1.97; O -0.12 0.36 -2.10; Ga -0.87 -1.30 -1.94; O -2.32 -1.20 -0.81; O 1.21 -1.60 1.88; O -1.82 0.94 1.98; O -0.19 -2.81 -1.19; O -2.43 1.83 -0.84; O 1.11 0.89 2.84; O 3.29 0.03 0.43; O -0.22 3.19 1.03; Zn -1.60 -3.08 0.21; O 1.78 2.73 -1.23; Ga 2.72 -0.50 2.13", "trapped_electrons'_Kohn–Sham_level_eV": {"r²SCAN": -0.3, "HSE06": -0.8, "DD-PBE0": -1.66, "HISS": -1.22, "HSE06, relaxed": -0.97}, "formation_energy_eV": {"r²SCAN": 3.1, "HSE06": 2.88, "DD-PBE0": 2.94, "HISS": 3.22, "HSE06, relaxed": 2.88}}], "level_(+2/0)_from_the_conduction_edge_eV": {"r²SCAN": 0.36, "HSE06": 0.16, "DD-PBE0": -0.25, "HISS": -0.14, "HSE06, relaxed": 0.12}, "that_level_with_the_lower_forms_one_hop_away_eV": {"r²SCAN": 0.53, "HSE06": 0.37, "DD-PBE0": -0.02, "HISS": 0.15, "HSE06, relaxed": 0.34}, "stable_charge_at_the_conduction_edge,_before_any_hop": {"r²SCAN": "+2", "HSE06": "+2", "DD-PBE0": "0", "HISS": "0", "HSE06, relaxed": "+2"}, "those_methods_agree_on_it": false, "repeats": [{"method": "Exact exchange with RPA correlation in our DFT code, on r²SCAN's orbitals, with a screening cutoff of 200 eV and at the same k-point and structures. The program warns of so coarse a mesh, but in one InGaZnO₄ cell a 2×2×2 one moved a level and two barriers by under 0.01 eV (about 1% of a barrier). The gap and the edge are G₀W₀'s, on r²SCAN, with a 2×2×2 mesh and a screening cutoff of 100 eV, and the images' correction is r²SCAN's.", "cell's_gap_eV": 3.1, "level_(+2/0)_from_the_conduction_edge_eV": -0.2}], "notes": ["At charge 0, r²SCAN's search found a way under 0.2 eV high on which it gives electrons to the conduction band.", "In HISS, the other charge is the stable one after that hop."], "note_on_the_runs": "A run of rough relaxations has up to four, with the time of all and the steps of the longest.", "run_times": ["rough r²SCAN relaxations of a search, in our DFT code, 22 runs (173 to 174 atoms): 63 to 1,044 s each on 4 vCPUs (AMD EPYC, Intel Xeon).", "relaxations with a learned potential, and not DFT, 2 runs (173 atoms): 6 s each on one shared H100.", "r²SCAN relaxation and single point, in our DFT code, 3 runs (173 to 174 atoms): 205 to 306 s each on 8 vCPUs (AMD EPYC, Intel Xeon).", "single points in HSE06, DD-PBE0, HISS, with the search for lower states, in our DFT code, 3 runs (173 to 174 atoms): 988 to 1,868 s each on 16 vCPUs (AMD EPYC, Intel Xeon).", "HSE06 relaxation and single point, in our DFT code, 3 runs (173 to 174 atoms): 425 to 1,232 s each on 16 vCPUs (AMD EPYC, Intel Xeon).", "the molecule O₂ in each method, in our DFT code (2 atoms): 42 s on one H200.", "r²SCAN force constants by finite differences, in our DFT code (174 atoms): 198 s on 8 vCPUs (AMD EPYC).", "single point with r²SCAN, then GW, in our DFT code (174 atoms): 46 s on one H100.", "single point with r²SCAN, then the RPA, in our DFT code, 2 runs (173 atoms): 98 to 102 s each on one H100.", "single points in r²SCAN, HSE06, DD-PBE0, HISS, with the search for lower states, in our DFT code (174 atoms): 2,889 s on 32 vCPUs (AMD EPYC).", "single points in HSE06, with the search for lower states, in our DFT code (174 atoms): 39 s on one H100."]}